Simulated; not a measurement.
{"formula": "CaLa2VO6", "space_group": "R-3", "property": "band gap and magnetic moments under pressure", "method": {"name": "r²SCAN+U (U = 1 eV on V), from cells of slightly less and more volume with the shape and atoms relaxed, at 0 K", "program": "dft", "known_error": "In our tests of r²SCAN on nine mostly stiff crystals without moments, the gap's dE/d ln V was on average 1.0 eV from the measured one and its dE/dP 7 meV per GPa, though a soft crystal's error per GPa can be many times that, and those tests say nothing of a magnet's slopes."}, "notes": ["The remaining notes are on the crystal's structure and ground state.", "r²SCAN+U can choose the wrong magnetic order, or give one to a crystal that really has none.", "A U can give moments to a compound with one d electron that really has none, as it does the metal SrVO₃, and VO₂, whose ions really pair."], "caution": "Some of these results are doubtful; see the notes after them.", "structure": {"cell": {"a": 5.837, "c": 13.515}, "sites": [["Ca", "3a", 0, 0, 0], ["La", "6c", 0, 0, 0.2589], ["V", "3b", 0, 0, 0.5], ["O", "18f", 0.0361, 0.4231, 0.2478]], "relaxed_in": "r²SCAN+U (U = 1 eV on V)", "starting_structure": "a calculated one from the Alexandria database"}, "values": {"gap_slope_with_pressure_meV_per_GPa": 2.5, "gap_slope_with_log_volume_eV": -0.34, "least_direct_gap_slope_with_log_volume_eV": -0.75, "log_moment_slope_with_log_volume": 0.28, "hydrostatic_bulk_modulus_GPa": 137}, "ground_state": {"method": "r²SCAN+U", "program": "dft", "energy_above_hull_meV_per_atom": 47, "band_gap_eV": 1.26, "magnetic_order": "ferromagnetic"}, "notes_on_the_results": {"notes": ["With 2% less and more volume (steps of 0.02 in ln V), and the shape and atoms relaxed, in the same magnetic order, the pressure changes by +2.90 and −2.58 GPa, which is a bulk modulus of 137 GPa. Each 1% of volume changes a by 0.30% and c by 0.40%.", "The r²SCAN+U gap changes by +6 meV when squeezed and by −7 meV when stretched, so dE/d ln V is −0.34 eV and dE/dP is 2.5 meV per GPa.", "The least direct gap changes by +14 meV when squeezed and by −16 meV when stretched, so its dE/d ln V is −0.75 eV and its dE/dP is 5.5 meV per GPa.", "The integral of the spin density's size, which is 0.12 μB per atom, changes by −0.55% when squeezed and by +0.58% when stretched, so d ln m/d ln V is 0.28. The net moment doesn't change.", "Its elastic constants didn't settle whether the structure is mechanically stable, and these results are for it with its symmetry kept.", "A slope of under 1 eV in the volume is within the method's error, so even its sign is unsure."]}, "run_times": {"this_property": ["r²SCAN+U relaxation in a fixed cell, 5 runs (10 atoms, 7×7×7 k-mesh, spin-polarised): from 7 s (1 step) to 19 s (3 steps) on 16 vCPUs, summing to 67 s.", "r²SCAN+U single point with band energies, 3 runs (10 atoms, 7×7×7 k-mesh, spin-polarised): from 13 s (bands at 47 k-points) to 23 s (bands at 48 k-points) on 16 vCPUs (Intel Xeon), summing to 57 s.", "Together these used 33 vCPU-minutes."]}}